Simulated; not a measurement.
{"formula": "BaGdZn3GaO7", "space_group": "P6_3mc", "property": "surface energy and band edges", "of": {"face": "(0 0 0 1)", "terminations": ["3 Zn, with 3 O at 0.49 Å beneath it as cut", "Ba, with 3 O at 0.31 Å beneath it as cut"]}, "method": {"name": "r²SCAN on a slab", "program": "dft"}, "notes": ["The cut breaks 8.5 Ba–O (2.80 Å) and 8.5 Zn–O (1.99 Å) bonds per nm², for the two new faces together.", "The slab's two sides differ, so its energy and stress are their means, and any pair of numbers is in the order of the terminations.", "The slab is bare and stoichiometric. A learned potential (PET-OMat, with Tb for Gd) chose its cut.", "The remaining notes are on the crystal's structure and ground state.", "The gap in r²SCAN is typically 20 to 30% too narrow, by our tests.", "r²SCAN can choose the wrong magnetic order, or give one to a crystal that really has none."], "caution": "Some of these results are doubtful; see the notes after them.", "values": {"mean_surface_energy_J_per_m2": null, "ionisation_energy_eV": null, "electron_affinity_eV": null}, "structure": {"cell": {"a": 6.368, "c": 10.38}, "sites": [["Ba", "2b", "1/3", "2/3", 0], ["Gd", "2b", "1/3", "2/3", 0.3469], ["Zn", "6c", 0.1701, 0.8299, 0.6614], ["Ga", "2a", 0, 0, 0.4113], ["O", "2a", 0, 0, 0.2311], ["O", "6c", 0.1573, 0.8427, 0.4704], ["O", "6c", 0.4935, 0.5065, 0.2088]], "relaxed_in": "r²SCAN", "starting_structure": "a calculated one from the Open Quantum Materials Database", "slab": {"atoms": 52, "thickness_A": 20.8, "surface_cell": {"a": 6.37, "b": 6.37, "gamma": 120.0}}}, "ground_state": {"method": "r²SCAN", "program": "dft", "energy_above_hull_meV_per_atom": 0, "magnetic_order": "ferromagnetic", "kind_of_order_is_decided_in_this_method": false}, "notes_on_the_results": {"notes": ["As cut, the slab has an electric field inside, from a polar cut or from charge that passes between its sides, and it wasn't relaxed. Another termination of this face needn't have one. Such a field tilts a slab's levels, and makes its energy depend on its thickness. So its figures are unreliable, and none is given as a value.", "The remaining notes are on the crystal's structure and ground state.", "The magnetic order is undecided, since the lowest states are too close to rank with confidence.", "The gap depends on the order: in r²SCAN and on the same k-points, another state, with opposed spins and no net moment, has a gap that is 0.06 eV wider."], "on_the_method": {"known_error": "None applies, since it gives no value."}}, "run_times": {"this_property": ["The learned potential PET-OMat, first guess at the structure, which DFT may not use (26 atoms): 11 s on 4 vCPUs (AMD EPYC).", "The learned potential PET-OMat, screening and relaxations of candidate slabs, 7 runs: from 10 s (at most 96 atoms) to 9.5 min (at most 200 atoms, 8 faces) on 16 vCPUs (AMD EPYC), summing to 27 min.", "r²SCAN single point, 13 runs (spin-polarised): from 90 s (52 atoms, 4 k-points, cell with vacuum) to 2.7 h (130 atoms, 8 k-points, cell with vacuum) on 16 vCPUs, summing to 8.3 h.", "r²SCAN single point, 5 runs (26 atoms, spin-polarised): from 2.6 min (48 k-points) to 5.6 min (56 k-points) on 4 vCPUs, summing to 23 min.", "r²SCAN single point, 3 runs (130 atoms, spin-polarised, cell with vacuum): from 51 min to 81 min (both of those: 45 k-points) on 32 vCPUs, summing to 3.3 h.", "r²SCAN relaxation in a fixed cell, 3 runs (spin-polarised, cell with vacuum): from 7.6 min (52 atoms, 6 k-points, 5 steps) to 52 min (78 atoms, 6 k-points, 8 steps) on 16 vCPUs, summing to 1.7 h.", "r²SCAN relaxation in a fixed cell (156 atoms, 4 k-points, spin-polarised, cell with vacuum, 11 steps): 47 min on 32 vCPUs (AMD EPYC).", "r²SCAN single point with band energies (78 atoms, 8 k-points, bands at 14 k-points, spin-polarised, cell with vacuum): 25 min on 16 vCPUs (Intel Xeon).", "r²SCAN single point with band energies (26 atoms, 32 k-points, bands at 1 k-point, spin-polarised): 1.9 min on 4 vCPUs (Intel Xeon).", "r²SCAN single point with band energies (156 atoms, 4 k-points, bands at 12 k-points, spin-polarised, cell with vacuum): 20 min on 32 vCPUs (AMD EPYC).", "HSE06 single point, 2 runs (spin-polarised): 4.1 min (26 atoms, 32 k-points) and 1.7 h (52 atoms, 4 k-points, cell with vacuum) on 16 vCPUs.", "Together these used 345 vCPU-hours.", "These runs were for 6 cuts of its faces together."]}}